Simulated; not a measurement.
{"formula": "Al(SeO4)F", "space_group": "C2/c", "property": "electric field gradients and quadrupole couplings", "method": {"name": "r²SCAN", "program": "dft", "known_error": "In our tests on 74 crystals, 83 quadrupole couplings of various elements lay typically 10% from the measured ones, and within 25% four times in five, though small ones can be far off."}, "notes": ["The gradients are for atoms at rest. Vzz is the tensor's principal value of largest size. A coupling is the size of eQVzz/h, for the isotope's tabulated quadrupole moment Q (Stone, IAEA, INDC(NDS)-0833, 2021). A site's number counts its element's sites in the structure's order.", "The remaining notes are on the crystal's structure and ground state.", "The gap in r²SCAN is typically 20 to 30% too narrow, by our tests."], "caution": "The crystal's structure or ground state is in some doubt; see the notes after the results.", "structure": {"cell": {"a": 6.591, "b": 8.148, "c": 6.902, "beta": 115}, "sites": [["Al", "4a", 0, 0, 0], ["Se", "4e", 0, 0.3239, 0.25], ["O", "8f", 0.1017, 0.211, 0.1149], ["O", "8f", 0.1964, 0.4413, 0.4181], ["F", "4e", 0, 0.9329, 0.25]], "relaxed_in": "r²SCAN", "starting_structure": "a guess, made by putting other elements into another crystal's structure, and relaxing or resizing it with learned potentials"}, "values": {"sites": {"Al": {"Vzz_1e21_V_per_m2": -0.74, "asymmetry": 0.39, "Vzz_axis": "at 72° to its shortest bond (to F)", "isotope": "27Al", "quadrupole_coupling_size_MHz": 2.64, "highest_NQR_line_MHz": 0.769}, "Se": {"Vzz_1e21_V_per_m2": 1.59, "asymmetry": 0.65}, "O1": {"Vzz_1e21_V_per_m2": 17.9, "asymmetry": 0.21, "isotope": "17O", "quadrupole_coupling_size_MHz": 11.1, "highest_NQR_line_MHz": 3.3}, "O2": {"Vzz_1e21_V_per_m2": 18.1, "asymmetry": 0.13, "isotope": "17O", "quadrupole_coupling_size_MHz": 11.2, "highest_NQR_line_MHz": 3.35}, "F": {"Vzz_1e21_V_per_m2": 11.7, "asymmetry": 0.13}}}, "ground_state": {"method": "r²SCAN", "program": "dft", "energy_above_hull_meV_per_atom": 0, "magnetic_order": "none"}, "notes_on_the_results": {"notes": ["By Löwdin's projections, Al's p orbital along the axis of Vzz holds 0.41 electrons, and the two across it 0.38 each on average. These counts move charge from anions to cations, so they compare only between sites with like neighbours, and to about 0.03 electron. In our tests an imbalance of under 0.2 electron followed the gradient poorly.", "The remaining notes are on the crystal's structure and ground state.", "The crystal's relaxation moved far from the starting structure.", "The crystal's relaxation began in space group P-1 with 14 atoms in the primitive cell, and ended within 0.03 Å of the higher symmetry of space group C2/c."]}, "run_times": {"this_property": ["r²SCAN single point with electric field gradients (14 atoms, 245 k-points): 8 s on 16 vCPUs (AMD EPYC).", "r²SCAN single point (14 atoms, 245 k-points): 9 s on 16 vCPUs (AMD EPYC).", "Together these used 4.5 vCPU-minutes."]}}